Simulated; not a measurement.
{"formula": "Sc2Pt2Ga", "space_group": "C2/c", "property": "Bader charges", "method": {"name": "r²SCAN, with Bader's analysis of the density", "program": "our DFT code", "known_error": "In our tests on over 100 crystals, our DFT code's and VASP's mean charges of an element differed by 0.01 e in the median, and by about 0.3 e at most, in perchlorates, where our DFT code's match a calculation with all the electrons."}, "notes": ["A Bader charge is not an oxidation state: in a salt it's usually smaller, and in an alloy it also counts how the atoms share the space.", "Our own script averages the atoms' charges, and gives any maximum of the density on a bond between two like atoms of a non-metal or metalloid to those atoms.", "Electrons between the atoms, as in an electride, count as an atom's unless the density has a maximum there.", "The values leave out spin–orbit coupling."], "values": {"mean_charges_e": {"Sc": 1.64, "Pt": -1.58, "Ga": -0.13}, "mean_basin_volumes_Å3": {"Sc": 11.1, "Pt": 24.9, "Ga": 17.8}}, "structure": {"cell": {"a": 9.579, "b": 5.274, "c": 7.411, "beta": 106.41}, "sites": [["Sc", "8f", 0.1545, 0.145, 0.1506], ["Pt", "8f", 0.1297, 0.3716, 0.4966], ["Ga", "4e", 0, 0.7043, 0.25]], "relaxed_in": "r²SCAN", "starting_structure": "a calculated one from the Alexandria database"}, "ground_state": {"method": "r²SCAN", "program": "our DFT code", "energy_above_hull_meV_per_atom": 76, "magnetic_order": "none"}, "run_times": {"this_property": ["Our DFT code, r²SCAN single point with Bader charges (10 atoms, 480 k-points): 21 s on 16 vCPUs (Intel Xeon)."]}}